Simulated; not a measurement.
{"formula": "In3AlP4", "space_group": "P-43m", "property": "point defect", "of": {"defect": "interstitial P"}, "method": {"name": "HSE06 supercell at one k-point, with the atoms held where r²SCAN left them after a search in PBEsol, and corrected for its size", "program": "VASP 6.6.1, with our DFT code for the band gap and the permittivities, and pydefect 0.10.1 for the correction", "known_error": "This sort of defect wasn't checked systematically, but donors' levels deeper than 0.1 eV were 0.3 eV from measured ones on average, and anion vacancies' 0.5 eV."}, "notes": ["Each charge's spin was chosen in PBEsol, at a k-point that splits degenerate levels, so a higher one may be the true one. Only its likeliest places were calculated, so a lower one may have been missed. Only the nearest neighbours are listed, so longer bonds may be left out.", "The remaining notes are on the crystal's structure and ground state.", "The gap in r²SCAN is typically 20 to 30% too narrow, by our tests."], "caution": "Some of these results are doubtful; see the notes after them.", "values": {"host_band_gap_eV": 2.0, "stable_charges": [3, 1, 0, -1], "transition_levels": [{"charges": "+3/+1", "above_valence_band_eV": 0.1, "below_conduction_band_eV": 1.91}, {"charges": "+1/0", "above_valence_band_eV": 1.18, "below_conduction_band_eV": 0.82}, {"charges": "0/-1", "above_valence_band_eV": 1.5, "below_conduction_band_eV": 0.5}]}, "structure": {"cell": {"a": 5.793}, "sites": [["In", "3c", 0, 0.5, 0.5], ["Al", "1a", 0, 0, 0], ["P", "4e", 0.2386, 0.2386, 0.2386]], "relaxed_in": "r²SCAN", "starting_structure": "a calculated one from the Alexandria database"}, "ground_state": {"method": "r²SCAN", "program": "our DFT code", "energy_above_hull_meV_per_atom": 9, "magnetic_order": "none"}, "notes_on_the_results": {"notes": ["Charges from +5 to −3 were calculated, in a supercell of 48 atoms whose images lie 10.0 Å apart. There, at one mean-value k-point, away from Γ, VASP relaxed 31 defect structures with PBEsol, and then, with r²SCAN, the best at each charge that the defect held. A relaxation stops, often at its first step in the second functional, once it is predicted to gain under 4 meV more in the first or 8 meV in the second, and that gain is counted. One that runs out of steps may have up to 50 meV left. The size correction (after Kumagai and Oba) uses a static permittivity of 11.7.", "VASP then ran HSE06 on five of the defect's structures and on the perfect cell, with the atoms held. Those are the states that were stable in r²SCAN or might become so, and the hybrid hasn't tested any other charge. The valence-band top is the perfect cell's highest level, moved by r²SCAN's step from its k-point to the true top, and the gap of 2.0 eV is HSE06's by our DFT code.", "As the Fermi level rises through the gap, the defect's charge goes from +3 to +1, then 0, then −1. (+3/+1) lies 0.10 eV above the valence-band top and 1.91 eV below the conduction-band bottom. It takes more than one electron at once (negative U), and there the charge +2 lies 0.31 eV higher. (+1/0) lies 1.18 eV above the valence-band top and 0.82 eV below the conduction-band bottom. (0/−1) lies 1.50 eV above the valence-band top and 0.50 eV below the conduction-band bottom.", "Counting from the valence-band top, the study from r²SCAN's energies, in the same gap, has (+3/+1) at 0.08 eV; (+1/0) at 1.09 eV; (0/−1) at 1.48 eV.", "At a charge of −1, it has 1 P at 2.22 Å and 3 In at 2.45 to 2.58 Å, and one P atom has moved 1.3 Å away from it. At a charge of 0, with one unpaired electron and 55% of the atoms' spin on one P, it has 1 P at 2.13 Å and 2 In at 2.49 to 2.58 Å, and one P atom has moved 1.3 Å away from it. At a charge of +1, it has 2 P at 2.21 Å and 1 In at 2.44 Å, and one In atom has moved 1.1 Å away from it. At a charge of +3, it has 4 P at 2.35 Å.", "That near the valence-band top, and at so high a charge, (+3/+1) may not lie in the gap at all, given the error of the correction for the cell's size."]}, "run_times": {"this_property": ["Our DFT code, r²SCAN single point (8 atoms, 54 k-points): 5 s on 4 vCPUs (AMD EPYC).", "Our DFT code, HSE06 single point with band energies (8 atoms, 54 k-points, bands at 1 k-point): 16 s on 16 vCPUs (AMD EPYC).", "Our DFT code, r²SCAN single point with band energies (8 atoms, 5×5×5 k-mesh, bands at 4 k-points): 6 s on 4 vCPUs (AMD EPYC).", "Our DFT code, r²SCAN DFPT Γ-point phonons, permittivity and Born charges with their ground state (8 atoms, 5×5×5 k-mesh, further k-points of its own for the field's response): 20 s on 16 vCPUs (AMD EPYC).", "pydefect, finite-size charge corrections, 41 runs: 1 to 3 s each on 4 vCPUs, summing to 92 s.", "Its runs, timed or not, include those on the perfect crystal, and the semilocal search for the defect's structures."]}}